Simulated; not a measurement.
{"formula": "Y4RhAl3", "space_group": "Pmm2", "property": "Bader charges", "method": {"name": "r²SCAN, with Bader's analysis of the density", "program": "our DFT code", "known_error": "In our tests on over 100 crystals, our DFT code's and VASP's mean charges of an element differed by 0.01 e in the median, and by about 0.3 e at most, in perchlorates, where our DFT code's match a calculation with all the electrons."}, "notes": ["Sites are numbered by element in the order of the structure's list, and are given only where an element's atoms differ by 0.05 e or more.", "A Bader charge is not an oxidation state: in a salt it's usually smaller, and in an alloy it also counts how the atoms share the space.", "Our own script averages the atoms' charges, and gives any maximum of the density on a bond between two like atoms of a non-metal or metalloid to those atoms.", "Electrons between the atoms, as in an electride, count as an atom's unless the density has a maximum there."], "caution": "The crystal's structure or ground state is in some doubt; see the notes after the results.", "values": {"mean_charges_e": {"Y": 1.47, "Rh": -2.59, "Al": -1.1}, "charges_of_unlike_sites_e": {"Y1": 1.43, "Y2": 1.42, "Y3": 1.49, "Y4": 1.55, "Al1": -0.58, "Al2": -1.37, "Al3": -1.35}, "mean_basin_volumes_Å3": {"Y": 18.3, "Rh": 33.4, "Al": 28.5}}, "structure": {"cell": {"a": 3.901, "b": 4.398, "c": 11.195}, "sites": [["Y", "1a", 0, 0, 0], ["Y", "1b", 0, 0.5, 0.3178], ["Y", "1c", 0.5, 0, 0.5316], ["Y", "1d", 0.5, 0.5, 0.8035], ["Rh", "1a", 0, 0, 0.7269], ["Al", "1b", 0, 0.5, 0.598], ["Al", "1c", 0.5, 0, 0.2301], ["Al", "1d", 0.5, 0.5, 0.0928]], "relaxed_in": "r²SCAN", "starting_structure": "a calculated one from the Alexandria database"}, "ground_state": {"method": "r²SCAN", "program": "our DFT code", "energy_above_hull_meV_per_atom": 57, "magnetic_order": "ferromagnetic", "kind_of_order_is_decided_in_this_method": false}, "notes_on_the_results": {"notes": ["The remaining notes are on the crystal's structure and ground state.", "The magnetic order is undecided, since a rougher run with opposed spins, which are slight within the atomic spheres, ended near or below parallel spins and wasn't followed up. DFT often gives a metal weak moments that the real one lacks, so this one's may not be real."]}, "run_times": {"this_property": ["Our DFT code, r²SCAN single point with Bader charges (8 atoms, 432 k-points, spin-polarised): 40 s on 16 vCPUs (AMD EPYC)."]}}